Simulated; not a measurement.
{"formula": "La5Cu5O13", "space_group": "P4/m", "property": "Bader charges", "method": {"name": "r²SCAN, with Bader's analysis of the density", "program": "our DFT code", "known_error": "In our tests on over 100 crystals, our DFT code's and VASP's mean charges of an element differed by 0.01 e in the median, and by about 0.3 e at most, in perchlorates, where our DFT code's match a calculation with all the electrons."}, "notes": ["Sites are numbered by element in the order of the structure's list, and are given only where an element's atoms differ by 0.05 e or more.", "A Bader charge is not an oxidation state: in a salt it's usually smaller, and in an alloy it also counts how the atoms share the space.", "Our own script averages the atoms' charges, and gives any maximum of the density on a bond between two like atoms of a non-metal or metalloid to those atoms.", "Electrons between the atoms, as in an electride, count as an atom's unless the density has a maximum there.", "The remaining notes are on the crystal's structure and ground state.", "Without a U, r²SCAN can turn an insulating oxide or halide with moments into a metal.", "r²SCAN can give a metal moments that are too large, or that the real one lacks, and can choose the wrong order."], "structure": {"cell": {"a": 8.507, "c": 3.868}, "sites": [["La", "1a", 0, 0, 0], ["La", "4j", 0.2219, 0.3661, 0], ["Cu", "1d", 0.5, 0.5, 0.5], ["Cu", "4k", 0.0793, 0.6692, 0.5], ["O", "1c", 0.5, 0.5, 0], ["O", "4j", 0.0778, 0.6733, 0], ["O", "4k", 0.1055, 0.2085, 0.5], ["O", "4k", 0.2674, 0.5493, 0.5]], "relaxed_in": "r²SCAN", "starting_structure": "a calculated one from the Materials Project"}, "values": {"mean_charges_e": {"La": 2.14, "Cu": 1.13, "O": -1.26}, "charges_of_unlike_sites_e": {"Cu1": 1.28, "Cu2": 1.09}, "mean_basin_volumes_Å3": {"La": 17.4, "Cu": 9.0, "O": 11.4}}, "ground_state": {"method": "r²SCAN", "program": "our DFT code", "energy_above_hull_meV_per_atom": 18, "magnetic_order": "antiferromagnetic"}, "notes_on_the_results": {"notes": ["The remaining notes are on the crystal's structure and ground state.", "The crystal's relaxation began in space group P2/m with 23 atoms in the primitive cell, and ended within 0.03 Å of the higher symmetry of space group P4/m."]}, "run_times": {"this_property": ["Our DFT code, r²SCAN single point with Bader charges (46 atoms, 160 k-points, spin-polarised): 2.1 min on 16 vCPUs (AMD EPYC)."]}}